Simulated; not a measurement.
{"formula": "CuCrO2", "space_group": "R-3m", "property": "relaxed structure and ground state", "method": {"name": "r²SCAN+D4", "program": "dft", "in_general": "The crystal is relaxed with density functional theory in a plane-wave PAW code, using r²SCAN+D4, with spin. That is r²SCAN, a meta-GGA functional, with the D4 correction for dispersion forces. DFT starts from a learned potential's guess (PET-MAD or PET-OMat) where that lies near the starting structure, and from the starting structure too where the guess goes far. A few collinear magnetic orders are tried wherever a moment survives, and the relaxation keeps the starting symmetry unless such an order lowers it. All this is at 0 K, for perfectly ordered crystals, without zero-point energy, spin–orbit coupling or a Hubbard U. D4 adds an attraction between pairs of atoms, whose strength goes by their elements, their numbers of neighbours and their estimated charges, and a term for triples. For many elements the pairs' strength can change abruptly with the number of neighbours, which put steps of up to 40 meV per atom in the energies of their measured crystals as we scaled the cells. Such steps turned up with Be, Na, Mg, K, Ca, Cr, Mn, Fe, Co, Ni, Rb, Sr, Tc, Ru, Pd, In, Sn, Cs, Ba, Eu, Re, Os, Tl and Pb, though seldom with some of them. Smaller ones, of up to about 7 meV per atom, also turned up with some of the other elements, most often Mo and W.", "caveats": ["r²SCAN binds monovalent Cu in oxides too weakly against divalent Cu and the metal, by about 0.1 eV for each Cu atom in our test against measurement. So it makes Cu₂O unstable against CuO and Cu, though the real one is stable."]}, "notes": ["r²SCAN binds monovalent Cu in oxides too weakly against divalent Cu and the metal, by about 0.1 eV for each Cu atom in our test against measurement. So it makes Cu₂O unstable against CuO and Cu, though the real one is stable.", "The dispersion term of r²SCAN+D4 can change abruptly with an atom's number of neighbours. As we scaled measured crystals' cells, this put steps of up to 41 meV per atom in the energies of some with Cr. We didn't check this crystal or its elements' references for such a step. One could make its cell and energy wrong."], "caution": "Some of these results are doubtful; see the notes after them.", "values": {"volume_Å3_per_atom": 10.71, "density_g_per_cm3": 5.72, "formation_energy_eV_per_atom": -1.803, "band_gap_eV": 1.97, "least_direct_gap_eV": 2.21, "magnetic_order": "antiferromagnetic", "net_spin_moment_μB_per_formula_unit": 0.0, "largest_atomic_spin_moment_μB": 2.39}, "structure": {"cell": {"a": 2.945, "c": 17.109}, "sites": [["Cu", "3a", 0, 0, 0], ["Cr", "3b", 0, 0, 0.5], ["O", "6c", 0, 0, 0.1072]], "relaxed_in": "r²SCAN+D4", "starting_structure": "a measured one from the Crystallography Open Database", "before_relaxation": {"space_group": "R-3m", "cell": {"a": 2.973, "c": 17.1}, "sites": [["Cu", "3a", 0, 0, 0], ["Cr", "3b", 0, 0, 0.5], ["O", "6c", 0, 0, 0.1079]]}}, "measured": ["Measured at an unlisted temperature: a = 2.973 Å and c = 17.100 Å (Zeitschrift für Kristallographie 211, 482, 1996; COD 8104066). The relaxed volume is 1.8% smaller. In the measured cell, the relaxed fractional coordinates put every atom within 0.02 Å of its measured place."], "notes_on_the_results": {"notes": ["Relaxed CuCrO₂: space group R-3m, 4 atoms in the primitive cell, 10.71 Å³ per atom, 5.72 g/cm³", "Neighbours: Cu has 2 O at 1.83 Å (180° apart). Cr has 6 O at 1.98 Å [CrO₆ octahedron, angles 84 to 96°]. O has 1 Cu at 1.83 Å and 3 Cr at 1.98 Å. The shortest Cu–Cu distance is 2.94 Å, Cr–Cr 2.94 Å and Cu–Cr 3.32 Å.", "Formation energy: −1.803 eV per atom, from fcc Cu (space group Fm-3m), antiferromagnetic bcc Cr (space group Im-3m) and O₂ molecules.", "Magnetism: antiferromagnetic, with no net moment. Spins are opposed in 2/3 of the Cr–Cr pairs at 2.94 Å. The spins form (110) layers 1.5 Å apart, two up and two down. The moments within atomic spheres, whose radii are about 0.4 of each atom's shortest bond and so grow with it, are Cr ±2.39 μB.", "This is the lowest state found from ten collinear starts. On the structure relaxed from parallel spins, rougher runs with fewer k-points give the states these energies in meV per Cr, by the share of Cr–Cr pairs that are opposed: this order (2/3 at 2.97 Å, 1/3 at 5.14 Å, 1/3 at 5.91 Å and 2/3 at 5.94 Å), −12.4; 2/3 at 2.97 Å, 1/3 at 5.14 Å, half at 5.91 Å and 2/3 at 5.94 Å, −12.1; 2/3 at 2.97 Å, 1/3 at 5.14 Å, 2/3 at 5.91 Å and 2/3 at 5.94 Å, −11.7; 2/3 at 2.97 Å, 2/3 at 5.14 Å, 2/3 at 5.91 Å and none at 5.94 Å, −10.6; parallel, 0. With each relaxed and with the full k-points, this state lies 21 meV per Cr below parallel spins. The list leaves out further states, from −10.5 up.", "By our own fit to the orders' energies, the Cr–Cr pairs at 2.97 Å favour opposed spins, yet this order has 1/3 of them parallel. So a non-collinear order, which this search leaves out, is likely to be lower on the undistorted crystal, although this order's distortion can make up for that.", "This order strains the crystal by up to 0.5% and shifts atoms by up to 0.02 Å, which is averaged out in the structure above.", "Band gap (r²SCAN+D4): 1.97 eV, indirect. The least direct gap is 2.21 eV. That is in the zone of the magnetic cell, which is 4 times as large as the crystal's primitive cell and folds its bands."]}, "run_times": {"this_calculation": ["r²SCAN+D4 single point, 15 runs: from 1 s (4 atoms, 196 k-points, light settings) to 22 s (16 atoms, 64 k-points, spin-polarised, light settings) on 4 vCPUs, summing to 2.3 min.", "r²SCAN+D4 single point, 3 runs (spin-polarised): from 11 s (16 atoms, 64 k-points, light settings) to 63 s (16 atoms, 400 k-points) on 16 vCPUs, summing to 92 s.", "r²SCAN+D4 relaxation, 2 runs (spin-polarised): 14 s (4 atoms, 256 k-points, 7 steps) and 23 s (8 atoms, 100 k-points, 6 steps) on 4 vCPUs (AMD EPYC).", "r²SCAN+D4 relaxation (16 atoms, 60 k-points, spin-polarised, 6 steps): 36 s on 16 vCPUs (AMD EPYC).", "r²SCAN+D4 single point with band energies, 2 runs (16 atoms, 400 k-points, spin-polarised): 53 s (bands at 72 k-points) and 66 s (bands at 128 k-points) on 16 vCPUs.", "Together these used 77 vCPU-minutes."]}}